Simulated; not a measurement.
{"formula": "PbAu2F8", "space_group": "I422", "property": "Bader charges", "method": {"name": "r²SCAN, with Bader's analysis of the density", "program": "our DFT code", "known_error": "In our tests on over 100 crystals, our DFT code's and VASP's mean charges of an element differed by 0.01 e in the median, and by about 0.3 e at most, in perchlorates, where our DFT code's match a calculation with all the electrons."}, "notes": ["A Bader charge is not an oxidation state: in a salt it's usually smaller, and in an alloy it also counts how the atoms share the space.", "Our own script averages the atoms' charges, and gives any maximum of the density on a bond between two like atoms of a non-metal or metalloid to those atoms.", "The values leave out spin–orbit coupling.", "The remaining notes are on the crystal's structure and ground state.", "In our tests on compounds of Rh, Ir, Pd, Pt or Au with oxygen or a halogen, the gap in r²SCAN was typically 30 to 50% narrower than HSE06's, which may itself be too wide."], "structure": {"cell": {"a": 5.759, "c": 11.15}, "sites": [["Pb", "2a", 0, 0, 0], ["Au", "4d", 0, 0.5, 0.25], ["F", "16k", 0.1649, 0.326, 0.8719]], "relaxed_in": "r²SCAN", "starting_structure": "a calculated one from the Alexandria database"}, "values": {"mean_charges_e": {"Pb": 1.7, "Au": 1.55, "F": -0.6}, "mean_basin_volumes_Å3": {"Pb": 20.4, "Au": 17.4, "F": 15.1}}, "ground_state": {"method": "r²SCAN", "program": "our DFT code", "energy_above_hull_meV_per_atom": 0, "magnetic_order": "none"}, "notes_on_the_results": {"notes": ["The basins leave out 5% of the cell, where the density is under 0.001 electrons per bohr³."]}, "run_times": {"this_property": ["Our DFT code, r²SCAN single point with Bader charges (11 atoms, 200 k-points): 25 s on 4 vCPUs (Intel Xeon)."]}}